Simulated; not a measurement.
{"material": "Ir(111) on C(0001) (graphite structure)", "family": "metal films on covalent crystals", "design": {"metal": "Ir(111)", "substrate": "graphite(0001)"}, "interface": "Ir(111) on C(0001) (graphite structure)", "metal_structure": "fcc", "model": "A clean film on a clean face, at 0 K. It is strained to a common cell with at least six of its atoms to a layer, and never to a smaller one or a multiple of that, even where the two lattices match, so it usually meets the face at many different sites. The work of adhesion is the work to part them, or twice the metal's surface energy if that is less. The contact angle follows from it by the Young–Dupré equation.", "method": "r²SCAN+rVV10 with PAW at 450 eV, in the DFT code. The learned potential PET-MAD searched for the face's reconstruction and the film's placing, and DFT relaxed the lowest that it found, with the ceramic's lower half held and the film's outer layers rigid. There is no dipole correction. The ceramic's surface energy is for a slab 50 Å thick, with four times the layers of the one under the film and all its atoms free, by r²SCAN+rVV10, with its own PAW datasets and a smooth cutoff centred on 450 eV, with a dipole correction and 0.05 eV of smearing. A slab half as thick gives the same within 1%. Each material's crystal, the ceramic's surface energy, the metal's and an insulator's band edges were calculated once beforehand, and aren't among this design's timed runs. The crystals and edges are from the DFT code, and a surface energy whose method isn't given above is from the DFT code.", "check_against_measurements": {"summary": "This method failed its check. The work of adhesion was compared with published wetting, mostly read at second hand. Nearly all is of liquid drops, whose works were divided by 0.78, the median ratio of the liquids' measured tensions to the calculated surface energies. On 27 pairs, changes were 0.65 J/m² off, where 0.45 was allowed and predicting none gives 0.61, and the values were 0.7 J/m² too high on average, perhaps because the measured faces were oxidised. Changes of metal on one crystal were 0.44 off, against 0.70, and changes of crystal 0.92, against 0.36. The angle was not scored, and the height and the barrier are unchecked. Only six of the listed crystals were compared, and no film of Sb, Bi or a compound.", "properties": {}}, "known_limit": "The work to part is the strained film's, while the metal's surface energy is the unstrained one. The contact angle, the cap on the work of adhesion and any interface energy therefore mix the two, and may be biased where the strain changes the film's area by over 5%, as it does in this cell. The size of that bias wasn't calculated.", "caution": "Some of these results are doubtful; see the notes after them.", "work_of_adhesion_J_per_m2": 0.55, "work_to_part_J_per_m2": 0.55, "work_to_part_before_sides_relax_J_per_m2": 0.56, "work_to_part_by_PET_MAD_J_per_m2": 0.08, "given_back_as_sides_relax_J_per_m2": {"film": 0.0, "ceramic": 0.01}, "contact_angle_degrees": 144, "metal_surface_energy_J_per_m2": 2.91, "ceramic_surface_energy_mean_of_both_faces_J_per_m2": 0.22, "first_layer_above_highest_ceramic_atom_angstrom": 3.49, "first_layer_to_nearest_ceramic_atom": {"Ir–C": {"least_angstrom": 3.5, "mean_angstrom": 3.57, "film_atoms": 7, "film_atoms_near_the_least": 7, "near_means_within_angstrom": 0.35}}, "in_the_top_angstrom_of_a_cell_of_the_bare_face": "2 C", "area_angstrom2": 47.0, "film_principal_strains": [0.0268, 0.0268], "angle_as_laid_between_film_shortest_in_plane_bond_and_face_shortest_repeat_degrees": 19.1, "k_mesh": [4, 4, 1], "structure_relaxed_by_PET_MAD": {"cell_angstrom": [[7.365, 0.0, 0.0], [-3.683, 6.379, 0.0], [0.0, 0.0, 31.942]], "elements": ["C", "C", "C", "C", "C", "C", "C", "C", "C", "C", "C", "C", "C", "C", "C", "C", "C", "C", "C", "C", "C", "C", "C", "C", "C", "C", "C", "C", "C", "C", "C", "C", "C", "C", "C", "C", "C", "C", "C", "C", "C", "C", "C", "C", "C", "C", "C", "C", "C", "C", "C", "C", "C", "C", "C", "C", "C", "C", "C", "C", "C", "C", "C", "C", "C", "C", "C", "C", "C", "C", "C", "C", "Ir", "Ir", "Ir", "Ir", "Ir", "Ir", "Ir", "Ir", "Ir", "Ir", "Ir", "Ir", "Ir", "Ir", "Ir", "Ir", "Ir", "Ir", "Ir", "Ir", "Ir", "Ir", "Ir", "Ir", "Ir", "Ir", "Ir", "Ir"], "positions_angstrom": [[3.646, 6.362, 5.5], [6.101, 2.109, 5.5], [4.874, 4.235, 5.5], [-1.264, 6.362, 5.5], [1.191, 2.109, 5.5], [-0.037, 4.235, 5.5], [1.191, 6.362, 5.5], [3.646, 2.109, 5.5], [2.418, 4.235, 5.5], [1.191, 0.692, 5.5], [-0.037, 2.818, 5.5], [-1.264, 4.944, 5.5], [3.646, 0.692, 5.5], [2.418, 2.818, 5.5], [1.191, 4.944, 5.5], [6.101, 0.692, 5.5], [4.873, 2.818, 5.5], [3.646, 4.944, 5.5], [0.0, 0.0, 9.065], [-1.228, 2.126, 9.065], [-2.455, 4.252, 9.065], [2.455, 0.0, 9.065], [1.228, 2.126, 9.065], [0.0, 4.252, 9.065], [4.91, 0.0, 9.065], [3.683, 2.126, 9.065], [2.455, 4.252, 9.065], [0.0, 1.418, 9.065], [-1.228, 3.544, 9.065], [-2.455, 5.67, 9.065], [2.455, 1.418, 9.065], [1.228, 3.544, 9.065], [0.0, 5.67, 9.065], [4.91, 1.418, 9.065], [3.683, 3.544, 9.065], [2.455, 5.67, 9.065], [0.004, -0.006, 12.754], [-1.224, 2.12, 12.752], [-2.451, 4.246, 12.753], [2.459, -0.006, 12.754], [1.231, 2.12, 12.754], [0.004, 4.246, 12.753], [4.914, -0.006, 12.753], [3.686, 2.12, 12.754], [2.459, 4.246, 12.754], [1.231, 0.703, 12.754], [0.004, 2.829, 12.753], [-1.224, 4.955, 12.754], [3.686, 0.703, 12.754], [2.459, 2.829, 12.754], [1.231, 4.955, 12.753], [6.141, 0.703, 12.753], [4.914, 2.829, 12.754], [3.686, 4.955, 12.754], [0.017, -0.002, 16.462], [-1.21, 2.123, 16.465], [-2.438, 4.25, 16.466], [2.473, -0.002, 16.466], [1.246, 2.124, 16.466], [0.018, 4.25, 16.466], [4.928, -0.003, 16.46], [3.7, 2.124, 16.467], [2.472, 4.25, 16.463], [0.017, 1.415, 16.463], [-1.21, 3.541, 16.468], [-2.438, 5.667, 16.465], [2.473, 1.415, 16.464], [1.245, 3.542, 16.465], [0.019, 5.667, 16.464], [4.928, 1.414, 16.464], [3.701, 3.542, 16.466], [2.473, 5.668, 16.459], [4.765, 8.246, 19.937], [2.132, 7.337, 19.936], [6.869, 6.424, 19.937], [2.659, 10.069, 19.937], [7.394, 9.159, 19.937], [0.559, 11.892, 19.937], [5.292, 10.978, 19.936], [6.344, 7.947, 22.082], [3.712, 7.036, 22.08], [8.448, 6.124, 22.08], [4.238, 9.769, 22.082], [1.608, 8.858, 22.083], [2.135, 11.591, 22.085], [6.871, 10.681, 22.082], [7.921, 7.643, 24.228], [5.29, 6.732, 24.228], [2.66, 5.821, 24.228], [5.816, 9.466, 24.228], [3.186, 8.554, 24.228], [3.712, 11.288, 24.228], [1.082, 10.377, 24.228], [4.764, 8.251, 26.442], [2.134, 7.339, 26.442], [6.869, 6.428, 26.442], [2.66, 10.073, 26.442], [7.395, 9.162, 26.442], [0.556, 11.895, 26.442], [5.29, 10.984, 26.442]]}, "structure_relaxed_by_DFT": {"cell_angstrom": [[7.365, 0.0, 0.0], [-3.683, 6.379, 0.0], [0.0, 0.0, 31.942]], "elements": ["C", "C", "C", "C", "C", "C", "C", "C", "C", "C", "C", "C", "C", "C", "C", "C", "C", "C", "C", "C", "C", "C", "C", "C", "C", "C", "C", "C", "C", "C", "C", "C", "C", "C", "C", "C", "C", "C", "C", "C", "C", "C", "C", "C", "C", "C", "C", "C", "C", "C", "C", "C", "C", "C", "C", "C", "C", "C", "C", "C", "C", "C", "C", "C", "C", "C", "C", "C", "C", "C", "C", "C", "Ir", "Ir", "Ir", "Ir", "Ir", "Ir", "Ir", "Ir", "Ir", "Ir", "Ir", "Ir", "Ir", "Ir", "Ir", "Ir", "Ir", "Ir", "Ir", "Ir", "Ir", "Ir", "Ir", "Ir", "Ir", "Ir", "Ir", "Ir"], "positions_angstrom": [[3.646, 6.362, 5.5], [6.101, 2.109, 5.5], [4.874, 4.235, 5.5], [-1.264, 6.362, 5.5], [1.191, 2.109, 5.5], [-0.037, 4.235, 5.5], [1.191, 6.362, 5.5], [3.646, 2.109, 5.5], [2.418, 4.235, 5.5], [1.191, 0.692, 5.5], [-0.037, 2.818, 5.5], [-1.264, 4.944, 5.5], [3.646, 0.692, 5.5], [2.418, 2.818, 5.5], [1.191, 4.944, 5.5], [6.101, 0.692, 5.5], [4.873, 2.818, 5.5], [3.646, 4.944, 5.5], [0.0, 0.0, 9.065], [-1.228, 2.126, 9.065], [-2.455, 4.252, 9.065], [2.455, 0.0, 9.065], [1.228, 2.126, 9.065], [0.0, 4.252, 9.065], [4.91, 0.0, 9.065], [3.683, 2.126, 9.065], [2.455, 4.252, 9.065], [0.0, 1.418, 9.065], [-1.228, 3.544, 9.065], [-2.455, 5.67, 9.065], [2.455, 1.418, 9.065], [1.228, 3.544, 9.065], [0.0, 5.67, 9.065], [4.91, 1.418, 9.065], [3.683, 3.544, 9.065], [2.455, 5.67, 9.065], [-0.009, 0.006, 12.519], [-1.236, 2.132, 12.519], [-2.464, 4.258, 12.519], [2.446, 0.006, 12.519], [1.219, 2.132, 12.519], [-0.009, 4.258, 12.519], [4.901, 0.006, 12.519], [3.674, 2.132, 12.519], [2.446, 4.258, 12.519], [1.219, 0.715, 12.519], [-0.009, 2.841, 12.519], [-1.236, 4.967, 12.519], [3.674, 0.715, 12.519], [2.446, 2.841, 12.519], [1.219, 4.967, 12.519], [6.129, 0.715, 12.519], [4.901, 2.841, 12.519], [3.674, 4.967, 12.519], [0.02, -0.009, 15.969], [-1.207, 2.117, 15.974], [-2.435, 4.244, 15.978], [2.476, -0.008, 15.978], [1.248, 2.117, 15.981], [0.021, 4.244, 15.975], [4.931, -0.009, 15.962], [3.704, 2.117, 15.977], [2.475, 4.244, 15.97], [0.02, 1.408, 15.973], [-1.207, 3.535, 15.983], [-2.435, 5.661, 15.978], [2.476, 1.409, 15.976], [1.248, 3.535, 15.974], [0.021, 5.661, 15.971], [4.932, 1.408, 15.97], [3.703, 3.535, 15.977], [2.476, 5.661, 15.962], [4.766, 8.252, 19.476], [2.133, 7.341, 19.48], [6.87, 6.426, 19.477], [2.662, 10.073, 19.476], [7.397, 9.163, 19.476], [0.559, 11.9, 19.477], [5.296, 10.984, 19.479], [6.346, 7.946, 21.619], [3.715, 7.035, 21.619], [8.45, 6.123, 21.619], [4.241, 9.768, 21.62], [1.611, 8.858, 21.62], [2.137, 11.59, 21.621], [6.873, 10.68, 21.62], [7.92, 7.642, 23.762], [5.29, 6.731, 23.762], [2.659, 5.82, 23.762], [5.816, 9.464, 23.762], [3.185, 8.553, 23.762], [3.711, 11.287, 23.762], [1.081, 10.376, 23.762], [4.763, 8.25, 25.975], [2.133, 7.338, 25.975], [6.868, 6.427, 25.975], [2.659, 10.072, 25.975], [7.394, 9.161, 25.975], [0.555, 11.894, 25.975], [5.29, 10.983, 25.975]]}, "notes_on_the_results": {"warnings": ["The ceramic itself would cleave for less than the work of adhesion, at 0.43 J/m².", "The film lies on a thinner slab than the surface energy is for, and wasn't tried on a thicker one.", "PET-MAD has no long-range dispersion, and widens the gaps between this crystal's layers. The lowest is held 6% too wide. DFT may have stopped before the upper ones closed, so a rise of the whole top layer isn't the film's doing, and the work to part may be a little low.", "The film lies far from the ceramic, and its relaxation tested each atom's force but not the net pull on the film. So it may lie a little high, which would make the work to part a little low."]}, "run_times": ["search of a film's placings with PET-MAD (100 atoms): 48 s on 16 vCPUs (Intel Xeon).", "r²SCAN+rVV10 relaxation of a slab, 5 runs (28 to 100 atoms): 25 to 417 s each on 16 vCPUs (AMD EPYC, Intel Xeon)."]}